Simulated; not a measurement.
{"step": "H2* → 2 H*", "covered_by": "Al*, 24 in the cell, or 17.2 a nm²", "face": "Al₃Ta(110)", "about": "Part of a network of reactions for the thermal atomic layer deposition of Al3Ta on itself. The slab was cut from the crystal at rev-vdW-DF2's lattice (a = 3.846, c = 8.550 Å), and is 8.1 Å thick, with its lowest 57% of atoms held and Al outermost. In rev-vdW-DF2 it had the lowest surface energy of 23 endings of 9 low-index faces that aren't polar, each in its smallest cell, at chemical potentials midway between those of the film's equilibria with its two neighbouring solids. In rev-vdW-DF2's tests of this slab with Cl, CO and an adatom, a finer k-mesh than the energies' moved an energy of adsorption by up to 0.01 eV (0.7%), a wider cell (where the site was the same) by 0.01 eV (0.6%), and more held layers by 0.04 eV (2.3%), where the percentages are of those energies' mean size.", "method": "Plane-wave PAW DFT in our DFT code. rev-vdW-DF2 made the structures and vibrations, from starts that learned potentials proposed, and r²SCAN+rVV10, optB88-vdW and RPBE are single points on those structures. optB88-vdW is close kin to rev-vdW-DF2, so their agreement shows little. RPBE has no dispersion, so it binds large fragments too weakly, to the slab and to each other. A star marks what is adsorbed. Energies are electronic, with no zero-point energy unless they say so. PET-MAD ran with D3 dispersion. The slab is Al66Ta18, with its lowest 48 atoms held, in a cell of 1.40 nm² by 27.5 Å, with a dipole correction. Its k-mesh is 2×2 shifted for structures and 3×3 for energies, which are extrapolated from a Gaussian smearing of 0.2 eV. Each energy had a search for lower electronic states. rev-vdW-DF2's also tested for a magnet, and the other methods have spin only where it found one. In a bond or a structure the slab's atoms are marked (s) and the layer's (l), and z is from the slab's highest atom under the layer alone. Atoms count as bonded within 1.22 times the sum of their covalent radii plus 0.1 Å, and hollows of different stacking aren't told apart. Wavenumbers are with the slab held still, so by the reduced mass the stretch of a bond to one of its atoms is too low, by up to about half where that atom is much the lighter. The layer is held still too, so the stretch of a heavy atom's bond to one of its light atoms can be several times too low. The layer serves as the surface. Its atoms stay near their places in the lowest arrangement found in which all touch the slab, and none of the slab's moves by over about 1.8 Å. Each energy is taken against that layer alone. Whatever the equation names is added to the whole layer. Whether such a layer would form, or last at a process's temperature, isn't tested here. Each reactant and product is at its lowest found, in a cell of its own with the whole layer. But H2* was sought by landing the free molecule, so a lower form may lie behind a barrier. A path may pass through such a form, and the values still count from the given one.", "the_layer_alone_in_rev-vdW-DF2": {"copies_by_their_bonds": {"Al to 1 Al": 12, "Al to 5 Al": 6, "Al to 4 Al and 1 Ta": 6}, "contacts_of_bonding_length_between_copies": {"Al–Al": 72}}, "search": "The learned potential PET-MAD began 18 scans and 40 guesses with the bonds half made, and refined the lowest. DFT tried 3 of its lowest paths, and a lower one may exist. Moves between sites are taken to be faster than the step.", "known_errors": ["Against 15 barriers of small molecules on Ru, Rh, Ir and NiAl, derived from measurements (three are those of functionals that match molecular beams, one of them RPBE), the mean absolute error was 0.41 eV (46% of the mean size) in rev-vdW-DF2, 0.50 (55%) in r²SCAN+rVV10, 0.35 (39%) in optB88-vdW and 0.16 (18%) in RPBE. On average rev-vdW-DF2 put the 7 from the gas 0.56 eV (77%) too low, the 5 splittings on the surface 0.29 eV (31%) too low and the 3 recombinations 0.28 eV (22%) too high. In rev-vdW-DF2, 29 differences between them of over 0.2 eV (0.87 on average) were 58% off, and 86% had the right sign. So rev-vdW-DF2 missed our pass mark (0.2 eV and 25%, with differences under 50% off and 85% right in sign). RPBE met it. Trends between faces are barely tested. No measured case had a halogen, a precursor or a large ligand, or was on Mo or a silicide.", "That check is of clean faces. Among spectators only two values were checked, water's binding among O on Ru and CO's barrier to burning among O on Rh (with 0.44 of a layer, against the measured 0.5), and the mean absolute error was 0.18 eV (20% of the mean size) in rev-vdW-DF2, 0.33 (37%) in r²SCAN+rVV10, 0.18 (21%) in optB88-vdW and 0.27 (30%) in RPBE. These are too few for a pass.", "A lower arrangement may exist. A fragment that is no step's reactant has seldom had such a start.", "Of 161 random states and tops on covered faces, a search twice as long from another seed found one lower by over 0.1 eV for 29 (18%), by 1.12 eV at most, and only a higher one for 25. It found one for 1 of the 2 that had none.", "In 14 random cases with no spin in the narrower cells, VASP's r²SCAN+rVV10 gave the saddles' heights over their two ends within 0.008 eV of this program's on average (1.0% of their mean size), and 0.04 eV at worst."], "outcome": "The top is a saddle that was converged on DFT's forces, with a negative curvature along its mode. DFT relaxations from its two sides gave the structures before and after it. Those could stop at 0.05 eV/Å, so either may be a shelf and no true minimum.", "top_above_the_reactants_eV": {"covered": {"rev-vdW-DF2": 1.14, "r²SCAN+rVV10": 1.18, "optB88-vdW": 1.17, "RPBE": 1.31, "range": "0.17 eV, 14% of their mean size (0.04 eV without RPBE)"}, "clean": {"rev-vdW-DF2": 1.0, "r²SCAN+rVV10": 1.01, "optB88-vdW": 1.03, "RPBE": 1.08}}, "top_above_the_free_molecule_eV": {"covered": {"rev-vdW-DF2": 1.1, "r²SCAN+rVV10": 1.15, "optB88-vdW": 1.11, "RPBE": 1.32, "range": "0.22 eV, 19% of their mean size (0.05 eV without RPBE)", "signs": "agree"}, "clean": {"rev-vdW-DF2": 0.94, "r²SCAN+rVV10": 0.95, "optB88-vdW": 0.96, "RPBE": 1.09}}, "top_above_the_products_eV": {"covered": {"rev-vdW-DF2": 1.07, "r²SCAN+rVV10": 1.31, "optB88-vdW": 1.09, "RPBE": 1.05, "range": "0.26 eV, 23% of their mean size (0.24 eV without RPBE)"}, "clean": {"rev-vdW-DF2": 0.82, "r²SCAN+rVV10": 0.85, "optB88-vdW": 0.86, "RPBE": 0.8}}, "reaction_energy_eV": {"covered": {"rev-vdW-DF2": 0.07, "r²SCAN+rVV10": -0.13, "optB88-vdW": 0.08, "RPBE": 0.26, "range": "0.39 eV, 289% of their mean size (0.21 eV without RPBE)", "signs": "differ"}, "clean": {"rev-vdW-DF2": 0.18, "r²SCAN+rVV10": 0.15, "optB88-vdW": 0.17, "RPBE": 0.28}}, "rise_of_the_top_from_the_clean_face_eV": {"rev-vdW-DF2": 0.16, "r²SCAN+rVV10": 0.19, "optB88-vdW": 0.15, "RPBE": 0.23, "range": "0.08 eV, 44% of their mean size (0.04 eV without RPBE)", "signs": "agree"}, "rates": {"about": "By transition-state theory, at kT/h over the highest in free energy of the top and the two sides, with no tunnelling, diffusion or count of equivalent paths. Where two fragments meet, a constant is per site, and is to be multiplied by both coverages. The adsorbate's atoms vibrate harmonically on a rigid slab, with imaginary modes and those under 50 cm⁻¹ raised to that, which understates the entropy of what is loosely bound. They leave out the layer's own vibrations and the entropy of its arrangements.", "°C": [200, 300, 400], "forward": {"rev-vdW-DF2_zero_point_change_to_the_top_eV": -0.08, "rev-vdW-DF2_prefactor_over_the_top_at_300_°C_per_s": "9.0e+09", "log10_rate_constant_per_s": {"rev-vdW-DF2": [-1.2, 0.7, 2.0], "r²SCAN+rVV10": [-1.6, 0.3, 1.7], "optB88-vdW": [-1.5, 0.4, 1.8], "RPBE": [-3.0, -0.8, 0.7], "range": [1.8, 1.5, 1.3], "range_without_RPBE": [0.4, 0.4, 0.3]}}, "backward": {"rev-vdW-DF2_zero_point_change_to_the_top_eV": -0.1, "rev-vdW-DF2_prefactor_over_the_top_at_300_°C_per_s": "2.1e+13", "log10_rate_constant_per_s": {"rev-vdW-DF2": [2.9, 4.8, 6.2], "r²SCAN+rVV10": [0.3, 2.7, 4.3], "optB88-vdW": [2.7, 4.6, 6.0], "RPBE": [3.1, 5.0, 6.3], "range": [2.8, 2.3, 2.0], "range_without_RPBE": [2.6, 2.1, 1.9]}}, "from_the_gas": {"about": "Of an ideal gas that is trapped at every collision, and then either leaves or takes this step, on 15 sites a nm².", "collisions_per_site_and_s_at_10_Pa": [57000.0, 52000.0, 48000.0], "log10_chance_per_collision": {"rev-vdW-DF2": [-12.2, -10.3, -8.9], "r²SCAN+rVV10": [-12.7, -10.7, -9.3], "optB88-vdW": [-12.3, -10.4, -9.0], "RPBE": [-14.6, -12.2, -10.5], "range": [2.4, 1.9, 1.6], "range_without_RPBE": [0.5, 0.4, 0.4]}}}, "in_rev-vdW-DF2": {"apart": {"H2*": "no bond to the slab", "H*": "H to 2 Al"}, "along_the_path": {"before": {"eV_against_the_top_on_the_structures_mesh": -1.13, "parting_H1–H2_Å": 0.75, "bonded": "no bond to the slab"}, "top": {"eV_against_the_top_on_the_structures_mesh": 0.0, "parting_H1–H2_Å": 1.33, "bonded": "H to 1 Al (×2)"}, "after": {"eV_against_the_top_on_the_structures_mesh": -1.02, "parting_H1–H2_Å": 3.66, "bonded": "H to 2 Al (×2)"}}, "at_the_top": {"bonds_to_the_slab_Å": {"H1–Al(l)": [1.75], "H2–Al(l)": [1.75]}, "bader_charge_e": -1.0, "bader_charges_e": {"H1": -0.5, "H2": -0.5}, "work_function_eV": {"the_layer_alone": 4.35, "with_it": 4.37}, "wavenumbers_cm-1": "1072i 223 435 500 820 1332", "structure_Å": "H1 0.00 0.00 3.93; H2 0.04 1.33 3.90; Al(l) -0.44 -1.34 2.90; Al(l) -0.43 2.66 2.87"}}, "doubts": ["Some of these results are doubtful; see the notes after them."], "notes_on_the_results": {"doubts": ["H2* has an imaginary mode, of 83i cm⁻¹, so a lower structure may lie near."]}, "run_times": ["a search for a fragment's layers with the learned potential PET-MAD (114 atoms): 2,377 s on 16 vCPUs (AMD EPYC).", "anneals by molecular dynamics, and relaxations with a learned potential, and not DFT (108 atoms): 143 s on one shared H100.", "relaxations with a learned potential, and not DFT (108 atoms): 1 s on one shared H100.", "rev-vdW-DF2 relaxation of a slab in our DFT code, 2 runs (108 atoms): 69 to 72 s each on 16 vCPUs (AMD EPYC, Intel Xeon).", "rev-vdW-DF2 single point on a slab in our DFT code, with a search for lower electronic states, 4 runs (108 to 110 atoms): 64 to 701 s each on 16 vCPUs (AMD EPYC, Intel Xeon).", "a search for a fragment's poses with the learned potential PET-MAD (110 atoms): 291 s on 16 vCPUs (Intel Xeon).", "a search for a step's saddles with the learned potential PET-MAD (110 atoms): 2,047 s on 16 vCPUs (Intel Xeon).", "rev-vdW-DF2 search for a saddle and its ends in our DFT code, with the learned potential PET-MAD choosing the steps (110 atoms): 1,039 s on 16 vCPUs (Intel Xeon).", "r²SCAN+rVV10 single point on a slab in our DFT code, with a search for lower electronic states, 2 runs (108 to 110 atoms): 146 to 239 s each on 16 vCPUs (AMD EPYC, Intel Xeon).", "optB88-vdW single point on a slab in our DFT code, with a search for lower electronic states, 2 runs (108 to 110 atoms): 74 to 122 s each on 16 vCPUs (Intel Xeon).", "RPBE single point on a slab in our DFT code, with a search for lower electronic states, 2 runs (108 to 110 atoms): 78 to 95 s each on 16 vCPUs (Intel Xeon).", "rev-vdW-DF2 force constants of an adsorbate by finite differences in our DFT code (110 atoms): 266 s on 16 vCPUs (Intel Xeon)."]}